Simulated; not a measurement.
{"formula": "C20H20Cl2N4PtS4", "space_group": "P-1", "property": "relaxed structure and formation energy", "method": {"name": "r²SCAN+rVV10", "program": "dft", "known_error": "On molecular and organic crystals with hydrogen in our tests, none with a Hubbard U, it put 14 formation energies 0.1 eV per atom below their measured enthalpies, and made volumes 5% too small, on average. Its competing phases and elements may have used any of our builds. Put on one zero, their energies agreed within 0.13 meV per atom in nine of ten, but about one magnetic run in fifty ended in another state."}, "notes": ["The values with spin–orbit coupling rest on a further run, with no atom moved. All the others leave it out.", "The hull is built from a list of measured and predicted phases of these elements, in the same method. Most of those were relaxed by a learned potential and then loosely by DFT, which in a few left the potential's cell as it was.", "In our tests the cohesive energies of 22 transition metals missed by 0.4 eV per atom on average, and a compound carries its elements' errors in proportion.", "The formation energy leaves out zero-point energy, which matters with so much hydrogen, and in our tests those of compounds rich in N–H bonds lay 0.06 to 0.19 eV per atom below their measured enthalpies.", "The cohesive energy is relative to free atoms, and not to free molecules.", "An organic compound can lie far above the hull and still keep, since its bonds change only over high barriers.", "The groups are judged by their atoms' distances, and leave out bonds to metals.", "A label such as N1 counts that element's sites, in the structure's order.", "Our list of phases has no other structure of this formula, so none was compared.", "In a crystal of molecules, the gap in r²SCAN+rVV10 was typically 35 to 45% narrower than by G₀W₀ in our tests."], "structure": {"cell": {"a": 8.07, "b": 8.884, "c": 10.042, "alpha": 100.31, "beta": 115.68, "gamma": 104.33}, "sites": [["N", "2i", 0.2022, 0.968, 0.3654], ["N", "2i", 0.4115, 0.3399, 0.1667], ["H", "2i", 0.1759, 0.0638, 0.3236], ["H", "2i", 0.1871, 0.5839, 0.2622], ["H", "2i", 0.1558, 0.4955, 0.896], ["H", "2i", 0.1768, 0.3288, 0.6757], ["H", "2i", 0.2862, 0.1197, 0.5816], ["H", "2i", 0.303, 0.6319, 0.5381], ["H", "2i", 0.3016, 0.297, 0.1933], ["H", "2i", 0.3575, 0.9068, 0.7115], ["H", "2i", 0.4121, 0.7676, 0.0649], ["H", "2i", 0.4685, 0.4505, 0.6444], ["Pt", "1a", 0, 0, 0], ["C", "2i", 0.1704, 0.8235, 0.2683], ["C", "2i", 0.2126, 0.7021, 0.3356], ["C", "2i", 0.269, 0.9986, 0.52], ["C", "2i", 0.2787, 0.7305, 0.4923], ["C", "2i", 0.3085, 0.882, 0.5883], ["C", "2i", 0.2785, 0.541, 0.8771], ["C", "2i", 0.2906, 0.4466, 0.756], ["C", "2i", 0.4169, 0.2439, 0.0485], ["C", "2i", 0.4225, 0.6927, 0.9733], ["C", "2i", 0.449, 0.5102, 0.7376], ["S", "2i", 0.0829, 0.7839, 0.0719], ["S", "2i", 0.2433, 0.0517, 0.9309], ["Cl", "2i", 0.1811, 0.3035, 0.3456]], "relaxed_in": "r²SCAN+rVV10", "before_relaxation": {"source": "a measured one from the Crystallography Open Database", "space_group": "P-1", "cell": {"a": 8.337, "b": 9.075, "c": 10.126, "alpha": 99.71, "beta": 114.14, "gamma": 104.87}, "sites": [["N", "2i", 0.1851, 0.9594, 0.3576], ["N", "2i", 0.4062, 0.3311, 0.1668], ["H", "2i", 0.1652, 0.0353, 0.3202], ["H", "2i", 0.1783, 0.5996, 0.2677], ["H", "2i", 0.1886, 0.5143, 0.8946], ["H", "2i", 0.2122, 0.3627, 0.6968], ["H", "2i", 0.2616, 0.0837, 0.5698], ["H", "2i", 0.2759, 0.6447, 0.5242], ["H", "2i", 0.3119, 0.2959, 0.1828], ["H", "2i", 0.3139, 0.8855, 0.6759], ["H", "2i", 0.4193, 0.7597, 0.0517], ["H", "2i", 0.4699, 0.4647, 0.6616], ["Pt", "1a", 0, 0, 0], ["C", "2i", 0.1565, 0.8184, 0.2622], ["C", "2i", 0.1934, 0.697, 0.3276], ["C", "2i", 0.2438, 0.9854, 0.5094], ["C", "2i", 0.2521, 0.7247, 0.4813], ["C", "2i", 0.2762, 0.8689, 0.5728], ["C", "2i", 0.2919, 0.5535, 0.8791], ["C", "2i", 0.3051, 0.4621, 0.7601], ["C", "2i", 0.4119, 0.2379, 0.049], ["C", "2i", 0.4299, 0.7006, 0.9732], ["C", "2i", 0.4582, 0.523, 0.7397], ["S", "2i", 0.077, 0.7838, 0.069], ["S", "2i", 0.2411, 0.0517, 0.9319], ["Cl", "2i", 0.1794, 0.2981, 0.348]]}}, "values": {"formation_energy_eV_per_atom": -0.102, "energy_above_hull_meV_per_atom": 198, "cohesive_energy_eV_per_atom": 4.83, "band_gap_eV": 2.28, "gap_is_direct": false, "least_direct_gap_eV": 2.33, "density_g_per_cm3": 1.99, "volume_Å3_per_atom": 11.65, "magnetic_order": "none", "formation_energy_with_spin_orbit_eV_per_atom": -0.101, "band_gap_with_spin_orbit_eV": 2.25, "least_direct_gap_with_spin_orbit_eV": 2.29, "covalent_groups_of_non_metals_per_formula_unit": {"C5H5NS": 4}, "dimensions_of_bonding": 0, "is_polar": false, "nearest_neighbours_Å": {"N–H": 1.04, "H–C": 1.08, "N–C": 1.35, "C–S": 1.71, "H–Cl": 2.09, "Pt–S": 2.32}, "neighbours": {"N1 and N2": "1 H at 1.04 Å and 2 C at 1.35 to 1.36 Å (C–N–C 123 to 124°)", "H1 and H7": "1 N at 1.04 Å, facing 1 Cl at 2.09 to 2.14 Å (N–H···Cl 153 to 155°)", "H2, H3, H4, H5, H6, H8, H9 and H10": "1 C at 1.08 Å", "Pt": "4 S at 2.32 Å [PtS₄ square]", "C1 and C8": "1 N at 1.36 Å, 1 C at 1.41 Å (N–C–C 117°) and 1 S at 1.71 Å", "C2, C4, C5, C6, C7 and C9": "1 H at 1.08 Å and 2 C at 1.37 to 1.41 Å (C–C–C 118 to 121°)", "C3 and C10": "1 H at 1.08 Å, 1 N at 1.35 Å and 1 C at 1.37 Å (N–C–C 121°)", "S1 and S2": "1 C at 1.71 Å and 1 Pt at 2.32 Å (C–S–Pt 108 to 110°)", "Cl": "2 H at 2.09 and 2.14 Å (85° apart)"}, "lowest_mixture_of_other_formulas": [{"formula": "C", "share_of_atoms": 0.372}, {"formula": "NH4Cl", "space_group": "P-43m", "share_of_atoms": 0.235, "formation_energy_eV_per_atom": -0.706, "structure_is_from": "the Materials Project"}, {"formula": "(NH4)2S", "space_group": "Fm-3m", "share_of_atoms": 0.162, "formation_energy_eV_per_atom": -0.377, "structure_is_from": "OQMD"}, {"formula": "CH4", "space_group": "I-43m", "share_of_atoms": 0.098, "formation_energy_eV_per_atom": -0.258, "structure_is_from": "the Materials Project"}, {"formula": "(NH4)2S5", "space_group": "P2_1/c", "share_of_atoms": 0.073, "formation_energy_eV_per_atom": -0.3, "structure_is_from": "the Materials Project"}, {"formula": "PtS2", "space_group": "P-3m1", "share_of_atoms": 0.059, "formation_energy_eV_per_atom": -0.444, "structure_is_from": "the Materials Project"}], "energy_above_that_mixture_meV_per_atom": 198}, "measured": ["Measured at an unlisted temperature: a = 8.337 Å, b = 9.075 Å, c = 10.126 Å, α = 99.71°, β = 114.14° and γ = 104.87° (Mizota et al., Acta Crystallographica E, 2005; COD 2206508). The relaxed volume is 7.5% smaller. In the measured cell, the relaxed fractional coordinates put every atom but H within 0.24 Å of its measured place, and every H within 0.37 Å. A measured place of H is often rough, above all where it was found with X-rays, which hardly see H and put it too near the atom that it is bonded to."], "notes_on_the_results": {"notes": ["DFT reaches this structure both by itself and after a learned potential has taken the relaxation's first steps. No distortion of lower symmetry was looked for, except any that an order of spins or orbitals brings, so the crystal may be unstable against one.", "Its volume ends 8% smaller than in the measured structure from which it began. The calculation leaves out thermal and zero-point expansion.", "The strongest bonds, judged by their lengths, form separate PtC₂₀N₄H₂₀S₄ groups and single Cl atoms, and the shortest contact between those is H–Cl at 2.09 Å. Between atoms other than H it is N–Cl at 3.06 Å.", "The formation energy is relative to N₂ molecules, H₂ molecules, fcc Pt, graphite, orthorhombic S₈ and Cl₂ molecules.", "No moments survive from a start with parallel spins.", "The band gap is indirect, from the zone-boundary point k = (0, 0, 0.5) to the zone-boundary point k = (−0.5, 0.5, 0.5). The least direct gap lies at a point near k = (0.26, −0.27, 0.42). Here k is in the reciprocal axes of the conventional cell."]}, "run_times": {"relaxation_and_ground_state": ["The learned potential PET-MAD, first guess at the structure, which DFT may not use (51 atoms): 52 s on 4 vCPUs (AMD EPYC).", "r²SCAN+rVV10 single point, 3 runs (51 atoms): from 4 s (12 k-points) to 11 s (18 k-points, spin-polarised) on 16 vCPUs (AMD EPYC), summing to 25 s.", "r²SCAN+rVV10 relaxation, 4 runs (51 atoms): from 6 s (3×3×3 k-mesh, 2 steps) to 36 s (18 k-points, 21 steps) on 16 vCPUs (AMD EPYC), summing to 71 s.", "r²SCAN+rVV10 single point with band energies, 3 runs (51 atoms, 3×3×3 k-mesh): from 15 s (bands at 98 k-points) to 38 s (bands at 30 k-points) on 16 vCPUs, summing to 82 s.", "r²SCAN+rVV10+SOC single point with band energies (51 atoms, 12 k-points, bands at 15 k-points): 40 s on 16 vCPUs (Intel Xeon).", "Together these used 62 vCPU-minutes."]}}